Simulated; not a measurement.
{"formula": "FrMgNiF6", "space_group": "Imma", "property": "refractive index and optical absorption", "method": {"name": "r²SCAN+U by independent particles, moved to HSE06's gap, without excitons, local fields, phonons or spin–orbit coupling", "program": "dft", "known_error": "We have no test on magnets, and in our tests on 54 other crystals with direct gaps over 1.2 eV, it missed the refractive index measured below the gap by 3% on average."}, "notes": ["The onsets share the error of HSE06's gap. In our tests on 44 magnetic insulators of 3d metals, HSE06 missed the measured gap, mostly an edge of absorption, by 0.7 eV on average, and was usually too wide.", "The remaining notes are on the crystal's structure and ground state.", "Nearly all the compounds of Fr from which the hull is built are copies of like elements' compounds, so a missing competing phase is likelier than usual.", "In our tests on five chlorides and bromides, the gap in r²SCAN with a U was up to 1.5 eV too narrow. We have tested no fluoride, whose gap may be several eV too narrow.", "r²SCAN+U can choose the wrong magnetic order, or give one to a crystal that really has none."], "caution": "Some of these results are doubtful; see the notes after them.", "values": {"refractive_index_at_long_wavelengths": 1.58, "electronic_permittivity": 2.5, "refractive_index_at_589_nm": 1.61, "refractive_index_at_589_nm_by_polarisation": {"along a": 1.64, "along b": 1.55, "along c": 1.63}, "birefringence_at_long_wavelengths": 0.07, "birefringence_at_589_nm": 0.082, "abbe_number": 29, "onset_of_direct_absorption_at_1_per_μm_eV": 3.26, "onset_above_band_gap_eV": 0.14, "onset_of_direct_absorption_at_10_per_μm_eV": 5.24, "direct_absorption_at_589_nm_per_μm": 0, "efficiency_of_an_ideal_solar_cell_0.5_μm_thick_by_direct_absorption_percent": 1.2}, "structure": {"cell": {"a": 7.111, "b": 7.449, "c": 10.049}, "sites": [["Fr", "4e", 0, 0.25, 0.625], ["Mg", "4c", 0.25, 0.25, 0.25], ["Ni", "4a", 0, 0, 0], ["F", "4e", 0, 0.25, 0.322], ["F", "4e", 0, 0.25, 0.9331], ["F", "16j", 0.1824, 0.0537, 0.1203]], "relaxed_in": "r²SCAN+U (U = 2.4 eV on Ni)", "starting_structure": "a guess, made by putting other elements into another crystal's structure, with its cell estimated from like compounds, by learned potentials and a fit to DFT's volumes"}, "ground_state": {"method": "r²SCAN+U", "program": "dft", "energy_above_hull_meV_per_atom": 12, "magnetic_order": "antiferromagnetic"}, "notes_on_the_results": {"notes": ["Every transition is moved up by 1.88 eV, which makes the least direct gap 3.12 eV, as in HSE06. That is also its band gap.", "The transition across r²SCAN+U's least direct gap is forbidden or nearly so: its Kane energy 2|p|²/m is under 0.01 eV. No transition at that point up to 3.0 eV higher has a mean Kane energy of 1 eV.", "Some polarisation reaches 1 per μm at 3.25 eV, but from 3.49 to 3.99 eV none does, and only at 4.14 eV do they all. By axis, it is first reached at 3.26 eV along a, 4.14 eV along b and 3.25 eV along c. In between, the strongest absorption falls back to 0.00 per μm, at 3.72 eV.", "Up to 10 eV, the mean ε₂, smoothed by 0.1 eV, has peaks of 0.21 at 3.4 eV, 1.8 at 5.8 eV, 1.9 at 6.9 eV and 0.95 at 8.5 eV.", "Sunlight (AM1.5G) offers 1.3 mA/cm² above the band gap of 3.12 eV, of which a film 500 nm thick on a mirror, with no reflection at its front, absorbs 0.5. With only the radiative loss of a perfect absorber with that gap, a film's efficiency would be 1.2%. That is as uncertain as the absorption near the edge.", "The shift exceeds the gap that it corrects, so the strength of the absorption near the edge is uncertain. Where that absorption is strong, the index is uncertain too, even at long wavelengths. In a magnet one shift for all transitions is crude, and those within an ion's own shell, which colour many such crystals, are missing.", "A weaker band lies below the main absorption, and the onset at 1 per μm may be either's."]}, "run_times": {"this_property": ["HSE06 single point (36 atoms, 8 k-points, spin-polarised): 62 s on 32 vCPUs (Intel Xeon).", "r²SCAN+U single point with independent-particle optics, 2 runs (36 atoms, 72 k-points, spin-polarised): 1.9 min (1 k-point for the optics, 67 empty bands) and 32 min (132 empty bands, k·p interpolation between the k-points) on 16 vCPUs (Intel Xeon).", "Together these used 9.5 vCPU-hours."]}}